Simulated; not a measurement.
{"formula": "Sr2MgRhZn6", "space_group": "R-3m", "property": "optical response and colour of a metal", "method": {"name": "r²SCAN", "program": "dft", "known_error": "In our tests on 21 metals, its reflectance near 633 nm missed the measured one by 4 percentage points in the median, but by 19 to 28 in copper, TiN and AuAl₂, and in an earlier test by 38 in VN."}, "notes": ["The spectrum is that of independent particles, without local fields or spin–orbit coupling. The free electrons' damping isn't calculated, but taken as 0.1 eV. The transitions between bands are smeared by 0.1 eV, and their lifetimes, which would smooth peaks and dips, are left out.", "A reflectance is a flat surface's at normal incidence, and the colour is that of its mirror reflection in daylight. They and ε are means over polarisations. The film is free-standing and has that mean ε, and the sunlight is AM1.5G. The sphere is far smaller than the wavelength, and a value for a range is a mean over photon energy. The dip is the lowest clear local minimum from 390 to 750 nm, and its place is only rough.", "The lowest plasmon is taken as the first energy at which ε₁ rises through zero with an ε₂ under 2, or under 5 if that zero is sharp. The strongest peak of energy loss can lie far higher. Over 8 eV ε₁ often grazes zero, so the plasmon can be many eV wide, and another zero could have counted. Its energy hasn't been tested against measurement."], "values": {"unscreened_plasma_energy_of_free_electrons_eV": 2.72, "least_unscreened_plasma_energy_over_polarisations_eV": 2.15, "polarisation_of_plasmon_and_onset": "across c", "lowest_plasmon_eV": 11.23, "interband_onset_eV": null, "reflectance_percent": {"450 nm": 50, "550 nm": 60, "633 nm": 72, "650 nm": 72}, "permittivity_at_633_nm": {"ε1": -12, "ε2": 9.8}, "dip_in_reflectance": {"wavelength_nm": 390, "reflectance_percent": 45}, "interband_ε2": {"0.5 eV": 120, "0.75 eV": 66, "1 eV": 53, "1.25 eV": 30, "1.5 eV": 17, "2 eV": 9.0, "3 eV": 7.5, "5 eV": 4.0}, "plasmonic_quality_−ε1/ε2_at_633_nm": 1.2, "colour_CIELAB": {"L*": 82, "a*": 6, "b*": 11, "C*": 13}, "sunlight_absorbed_by_an_opaque_piece_percent": 31, "daylight_through_a_10_nm_film_percent": 43, "width_of_hyperbolic_range_eV": 0.0, "absorption_of_a_small_sphere_in_water_um2_per_um3": {"400 to 700 nm": 29, "700 to 1350 nm": 3.9}, "mean_interband_ε2_from_800_to_2500_nm": 51}, "structure": {"cell": {"a": 6.52, "c": 35.25}, "sites": [["Sr", "6c", 0, 0, 0.104], ["Sr", "6c", 0, 0, 0.2777], ["Mg", "6c", 0, 0, 0.4268], ["Rh", "3a", 0, 0, 0], ["Rh", "3b", 0, 0, 0.5], ["Zn", "18h", 0.1286, 0.8714, 0.1904], ["Zn", "18h", 0.1348, 0.8652, 0.6391]], "relaxed_in": "r²SCAN", "starting_structure": "a calculated one from the Alexandria database"}, "ground_state": {"method": "r²SCAN", "program": "dft", "energy_above_hull_meV_per_atom": 70, "magnetic_order": "none"}, "notes_on_the_results": {"notes": ["The free electrons' plasma energy is 2.72 eV (3.0 across c and 2.2 along c). The plasmon is given for light polarised across c, where the crystal conducts best. With the transitions between bands, the lowest plasmon lies at 11.23 eV, where that polarisation's ε₁ rises through zero and ε₂, with the free electrons' part, is 0.70.", "For light polarised across c, the ε₂ of the transitions between bands is already over 1 at 0.3 eV, the lowest energy that is looked at, so no onset is given. A clear window, in which it stays under 1 just above the plasmon, is looked for only where the plasmon lies under 5 eV.", "The absorption of a small sphere of it in water has no strong, clear peak between 0.5 and 5 eV, but rises to 130 μm² per μm³ by 5 eV. The sphere's plasmon needs ε₁ near −3.5 and a small ε₂.", "From 0.3 eV, the lowest energy that is looked at, to 0.36 eV, ε₁ is negative for one polarisation and positive for another. But to count as hyperbolic it has to be larger in size than ε₂ in both, and no such range is 0.05 eV wide. Within that stretch it comes nearest at 0.30 eV, where ε is −66 + 249i across c and 11 + 182i along c."]}, "run_times": {"this_property": ["r²SCAN single point with independent-particle optics (20 atoms, 196 k-points, 273 bands, k·p interpolation between the k-points): 2.1 min on 16 vCPUs (Intel Xeon)."]}}